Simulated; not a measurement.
{"property": "core-level binding energies and their shifts (XPS)", "surface": "hydroxylated monoclinic HfO₂(-111), with 2.3 terminal OH and 2.3 bridging OH per nm²", "species": "tBuOH (tert-butanol), adsorbed whole. Its O is bonded to 1 Hf of the surface. It donates 1 hydrogen bond.", "structure_from": "r²SCAN+rVV10 in our DFT code relaxed it, after a search with a learned potential. It's the lowest structure found in which the adsorbate stays whole, and its reactions, which may lead lower, weren't searched for. In that functional it lies at -1.47 eV from the clean slab and the free adsorbate.", "series": ["Core levels after adsorption of water and the alcohols, ROH, on hydroxylated monoclinic HfO₂(-111), with 2.3 terminal OH and 2.3 bridging OH per nm², changing the group R", "Core levels after adsorption of tBuOH on hydroxylated crystalline oxides, changing the oxide", "Core levels after adsorption of tBuOH on the metals, nitrides and oxides that meet in selective deposition, changing the surface", "Core levels after adsorption of tBuOH on monoclinic HfO₂(-111), changing how the surface is ended"], "slab": "The slab was cut from the bulk crystal, with 3 trilayers, of which the lowest is held. Water was split on it, at places that were sought with the learned potential PET-MAD and ranked in r²SCAN+rVV10. Its back has the same ending, which is held too. Here its cell has 22 H, 79 O, 36 Hf and 4 C in all, on 1.31 nm², which makes 0.76 of the added species per nm². A terminal OH can lean over to bridge two Hf at almost no change of energy, so an adsorbate can move it. On the like face of ZrO₂ every OH is bridging.", "definition": "A binding energy is the energy that takes one electron out of that atom's core shell, with the other electrons relaxed and the nuclei held, as in the main line of an X-ray photoelectron spectrum (XPS). It counts from the clean face's vacuum level, with the substrate's own lines held where they are on the clean face, as spectra are aligned in practice. A measured spectrum counts from the sample's Fermi level, and so lies several eV lower, so it's the distances between the lines here, the substrate's included, that compare with one. A shift is this line less the other, so that a positive one is a higher binding energy. Its initial-state part is the change in the depth of the shell's Kohn–Sham level without a hole, and its final-state part is the rest, which is negative where the hole is better screened. Satellites, multiplets and vibrations are left out.", "method": "Plane-wave PAW DFT in VASP 6.6.1, in r²SCAN, HSE06 and PBEsol, all on that one structure, with a cutoff of 450 eV, real-space projectors, Gaussian smearing of 0.05 eV, the Γ point, and the Coulomb kernel cut off across the vacuum. The PAW files are H, O, Hf_sv_GW and C. Each energy is the difference of two self-consistent total energies, with and without the hole (ΔSCF). The hole is spherical and has no spin, and the rest of the core is frozen. The runs have no spin. The electron leaves the slab. Our own classical correction turns the thin slab, with a hole in every cell, into a thick solid with one hole. It treats the hole as a charge in a layered dielectric (after Komsa and Pasquarello, Phys. Rev. Lett. 110, 095505, 2013), whose permittivity is the slab's own answer to a field in r²SCAN. With a hole the bands' fillings are held, with few or no empty bands, so VASP's warnings of too few bands and of their order are expected. The energy is minimised until a step gains under 3 meV, or for at most 16 steps (twice, if those still gain over 30), in PBEsol from the ground state's orbitals, and then in each other functional from the last one's. That aims at the state which grows out of the ground state, though where the hole pulls an empty level down, electrons can drift into it. Charges are Bader's, from critic2, and count the hole's own. They're only a rough guide to a shift, since a hole makes its atom's basin swell, and the border between two atoms of one element moves easily. So a species' gain of Bader electrons overstates what the hole draws from the slab, most of all where its atom is bonded to the surface. A bond here is a distance within about 0.4 Å of the sum of two covalent radii.", "scale": "The calculation gives only differences, so each functional is made to match one measured line of each element, which no shift depends on: O 1s at 539.9 eV in H2O gas (as given by Ozaki et al., 2016); C 1s at 290.84 eV in CH4 gas (as given by Wang and Chong, 2025); Hf 4f7/2 at 14.2 eV from the Fermi level in hafnium (as given by the X-Ray Data Booklet), with HSE06 made to match r²SCAN on HfCl4 gas instead. ", "known_errors": "Our lab check was on OH, water and small molecules on oxides, half of them on TiO₂. r²SCAN missed 14 measured shifts between two lines of one element in one sample by 0.30 eV on average, or 11% of their mean size (HSE06 by 0.31 eV and PBEsol by 0.29 eV), and by 1.1 at most, and had the right sign in 14 of the 14 of 0.2 eV or more. It missed 4 distances between lines of unlike elements by 0.34 eV on average, or 0.16% (HSE06 by 0.26 eV and PBEsol by 0.53 eV), and by 0.5 at most. That met our own marks. It had no case like this one, with such a species on this sort of substrate, so these values' errors may be larger. A transition metal's own line in a compound is less sure: r²SCAN missed 6 measured shifts of Ti, Cr, Fe and Co between gases by 0.45 eV on average, or 18% (HSE06 by 0.30 eV). The scale of Hf is set in a metallic crystal, and carries over to other materials less well. On such scales r²SCAN's binding energies of gases were off from measurements by -0.1 to +0.1 eV for Sn, -1.2 to -0.3 eV for Ti, -1.1 to -0.3 eV for Cr, +0.3 to +0.4 eV for Fe and +0.2 to +0.9 eV for Co (at most 0.3%), and no other element was tested. A distance between such a line and another element's has that error too, and shifts between like compounds should be surer. On the molecules by which we chose the PAW files, r²SCAN's shifts differed on average from those of all-electron PySCF, whose whole core relaxes, by 0.03 eV for O (2%; 8 molecules; 0.05 eV in the final-state part alone), 0.05 eV for C (1%; 10 molecules; 0.03 eV in the final-state part alone) and 0.04 eV for Hf (2%; 3 molecules; 0.25 eV in the final-state part alone). In tests on a few insulators and semiconductors, a line moved by 0.03 eV on average and 0.16 at most with the holes twice as far apart, at the same coverage (21 holes, in PBEsol); by 0.03 eV on average and 0.10 at most with a thicker slab (9 holes, in PBEsol); by 0.01 eV on average and 0.08 at most with a finer k-mesh (15 holes, in PBEsol); by 0.03 eV on average and 0.13 at most with a cutoff of 600 eV and exact projectors (9 holes, in r²SCAN). Between our thin slabs of one compound, the distance of the substrate's own lines from each other varies by up to about 0.4 eV (0.7 in SrTiO₃). No shift of a surface species from a free molecule was checked against measurements, and such a one also has the error of the face's vacuum level. The lines are for this coverage, and include the field of the species in the other cells. In three PBEsol tests outside metals, a quarter of the coverage moved a line by 0.14 to 0.37 eV, or 14 to 27% of the species' change to the vacuum level. A line also depends on its structure: bonds 0.02 Å shorter moved one molecule's Hf 4f by 0.22 eV.", "substrate": {"about": "Its own lines are of a hole on one atom near the clean slab's middle, which is only 5 Å under its outermost atoms, moved by their initial-state shifts to the mean of that element's atoms there.", "binding_energy_eV": {"Hf 4f7/2": {"r²SCAN": 21.33, "HSE06": 21.31, "PBEsol": 20.97}, "O 1s": {"r²SCAN": 535.2, "HSE06": 535.2, "PBEsol": 535.35}}, "standard_deviation_of_those_atoms'_levels_in_r²SCAN_eV": {"Hf": 0.05, "O": 0.21}, "electronic_permittivity_in_the_slab's_middle_in_r²SCAN": 4.5, "change_of_the_vacuum_level_from_the_clean_face's_in_r²SCAN_eV": -0.55}, "lines": [{"line": "O 1s", "atom": "O1", "which_is": "O in tBuOH, bonded to H and C, and to Hf of the surface", "atoms_like_it_with_itself": 1, "bond_lengths_ang": {"H": [1.0], "C": [1.46], "surface Hf": [2.32]}, "hydrogen_bonds": ["donated to O, 1.62 Å from the H"], "height_over_the_clean_face's_outermost_heavy_atom_ang": 0.4, "binding_energy_eV": {"r²SCAN": 537.47, "HSE06": 537.48, "PBEsol": 537.48}, "shifts": [{"from": "the substrate's own line", "eV": {"r²SCAN": 2.27, "HSE06": 2.28, "PBEsol": 2.13}, "initial-state_part_in_r²SCAN_eV": 1.04, "final-state_part_in_r²SCAN_eV": 1.23}, {"from": "free tBuOH's O bonded to H and C", "eV": {"r²SCAN": -0.81, "HSE06": -0.79, "PBEsol": -0.86}, "initial-state_part_in_r²SCAN_eV": 1.0, "final-state_part_in_r²SCAN_eV": -1.81}], "in_r²SCAN": {"bader_charge_without_and_with_the_hole_e": [-1.26, -0.77], "species'_gain_of_bader_electrons_with_the_hole": 0.17, "correction_for_the_hole's_images_already_included_eV": 2.69}}, {"line": "C 1s", "atom": "C2", "which_is": "C in tBuOH, bonded to O and 3 C", "atoms_like_it_with_itself": 1, "bond_lengths_ang": {"O": [1.46], "C": [1.51, 1.52, 1.53]}, "height_over_the_clean_face's_outermost_heavy_atom_ang": 1.7, "binding_energy_eV": {"r²SCAN": 291.91, "HSE06": 292.01, "PBEsol": 291.94}, "shifts": [{"from": "free tBuOH's C bonded to O and 3 C", "eV": {"r²SCAN": -0.29, "HSE06": -0.27, "PBEsol": -0.37}, "initial-state_part_in_r²SCAN_eV": 0.87, "final-state_part_in_r²SCAN_eV": -1.16}], "in_r²SCAN": {"bader_charge_without_and_with_the_hole_e": [0.48, -0.57], "species'_gain_of_bader_electrons_with_the_hole": 0.11, "correction_for_the_hole's_images_already_included_eV": 2.86}}, {"line": "C 1s", "atom": "C3", "which_is": "C in tBuOH, bonded to 3 H and C", "atoms_like_it_with_itself": 3, "bond_lengths_ang": {"H": [1.09, 1.09, 1.09], "C": [1.53]}, "height_over_the_clean_face's_outermost_heavy_atom_ang": 1.8, "binding_energy_eV": {"r²SCAN": 289.97, "HSE06": 290.01, "PBEsol": 289.93}, "shifts": [{"from": "free tBuOH's C bonded to 3 H and C", "eV": {"r²SCAN": -0.5, "HSE06": -0.49, "PBEsol": -0.58}, "initial-state_part_in_r²SCAN_eV": 0.65, "final-state_part_in_r²SCAN_eV": -1.15}], "in_r²SCAN": {"bader_charge_without_and_with_the_hole_e": [0.01, -1.09], "species'_gain_of_bader_electrons_with_the_hole": 0.1, "correction_for_the_hole's_images_already_included_eV": 2.86}}, {"line": "Hf 4f7/2", "atom": "Hf4", "which_is": "surface Hf bonded to 6 O, and to O of the species", "atoms_like_it_with_itself": 1, "bond_lengths_ang": {"O": [2.07, 2.12, 2.13, 2.16, 2.17, 2.27], "species O": [2.32]}, "height_over_the_clean_face's_outermost_heavy_atom_ang": -1.8, "binding_energy_eV": {"r²SCAN": 21.57, "HSE06": 21.57, "PBEsol": 21.2}, "shifts": [{"from": "the substrate's own line", "eV": {"r²SCAN": 0.24, "HSE06": 0.27, "PBEsol": 0.23}, "initial-state_part_in_r²SCAN_eV": 0.19, "final-state_part_in_r²SCAN_eV": 0.05}], "in_r²SCAN": {"bader_charge_without_and_with_the_hole_e": [2.68, 2.81], "correction_for_the_hole's_images_already_included_eV": 2.34}}], "agreement_of_the_functionals": {"shifts_whose_sign_they_agree_on": 5, "shifts_whose_sign_they_disagree_on": 0, "their_mean_span": "0.09 eV, or 11% of the shifts' mean size"}, "clean_face's_top_atoms'_binding_energies_in_r²SCAN_eV": ["O bonded to H and Hf, 0.0 Å deep: 535.96", "Hf bonded to 7 O, 1.9 Å deep: 21.28", "Hf bonded to 7 O, 2.2 Å deep: 21.59", "O bonded to H and 2 Hf, 0.6 Å deep: 536.22", "O bonded to 3 Hf, 1.3 Å deep: 534.75", "O bonded to 3 Hf, 1.2 Å deep: 535.15", "Hf bonded to 6 O, 1.9 Å deep: 21.52", "O bonded to 4 Hf, 2.8 Å deep: 535.51", "O bonded to 3 Hf, 2.0 Å deep: 534.75", "O bonded to 3 Hf, 1.7 Å deep: 535.11", "O bonded to 3 Hf, 3.2 Å deep: 535.19"], "structure": {"about": "In Å, with z along the outward normal. The atoms with lines are numbered, and the rest of the species and the slab's nearest atoms follow.", "cell_ang": [[11.87, 0.0, 0.0], [-4.945, 11.033, 0.0], [0.0, 0.0, 25.0]], "atoms": ["O1 0.00 0.00 0.00", "C2 -0.50 -0.37 1.32", "C3 -0.76 -1.88 1.37", "Hf4 -0.68 0.27 -2.20", "C 0.57 0.03 2.33", "C -1.78 0.40 1.55", "H -1.07 -2.17 2.38", "H 0.15 -2.43 1.13", "H -1.56 -2.14 0.68", "H 1.49 -0.53 2.15", "H 0.79 1.10 2.23", "H 0.23 -0.17 3.34", "H -1.57 1.47 1.52", "H -2.52 0.14 0.79", "H -2.19 0.16 2.53", "H 0.89 -0.45 -0.08", "O 2.15 -1.42 -0.41", "H -2.78 2.15 0.13", "O -0.62 0.03 -4.26", "O 1.36 0.84 -2.24", "O -1.94 -1.34 -1.60", "O 0.44 -1.56 -2.38", "O -1.13 2.34 -1.74", "O -2.74 0.71 -3.03", "H 2.98 -1.40 0.09", "H 1.39 -3.19 -0.67", "H -4.26 0.56 -0.69", "O -3.55 2.16 -0.44", "O 0.87 -3.92 -1.06", "Hf 2.43 -1.00 -2.43", "O -4.76 -0.22 -1.06", "Hf -0.82 -3.15 -2.13", "Hf -3.70 -1.27 -2.66", "Hf -2.38 0.84 -5.14", "Hf -3.18 2.68 -2.37"]}, "run_times": ["the ground state of a slab in VASP, in PBEsol and then r²SCAN and then HSE06, with its answer to a field (141 atoms): 4,870 s on 16 vCPUs (AMD EPYC).", "a core hole of a slab in VASP, in PBEsol and then r²SCAN and then HSE06, 4 runs (141 atoms): 1,989 to 4,106 s each on 16 vCPUs (AMD EPYC, Intel Xeon)."]}